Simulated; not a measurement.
{"material": "Sr(111) on KCl(001) (rock salt structure)", "family": "metal films on oxides and halides", "design": {"metal": "Sr(111)", "substrate": "KCl(001)"}, "interface": "Sr(111) on KCl(001) (rock salt structure)", "metal_structure": "fcc", "model": "A clean film on a clean face, at 0 K. It is strained to a common cell with at least six of its atoms to a layer, and never to a smaller one or a multiple of that, even where the two lattices match, so it usually meets the face at many different sites. The work of adhesion is the work to part them, or twice the metal's surface energy if that is less. The contact angle follows from it by the Young–Dupré equation.", "method": "r²SCAN+rVV10 with PAW at 450 eV, in the DFT code. The learned potential PET-MAD searched for the face's reconstruction and the film's placing, and DFT relaxed the lowest that it found, with the ceramic's lower half held and the film's outer layers rigid. There is no dipole correction. Each material's crystal and surface energy, and an insulator's band edges, were calculated once beforehand, and aren't among this design's timed runs.", "check_against_measurements": {"summary": "The work of adhesion was compared with published wetting, mostly read at second hand (Harding 1970, Ogino 1973, Li 1992, Gladkikh 2015, and others). Nearly all is of liquid drops, whose works were divided by 0.78, the median ratio of the liquids' measured tensions to the calculated surface energies. On 46 pairs, changes were 0.73 J/m² off, against 0.84 for predicting none, but changes of substrate alone were no better than predicting none, and Fe, Co and Ni on silica came out about 1 J/m² too low. So the least change is supported only for a change of metal. A single contact angle, fitted to all pairs, does better, at 0.60. Pairs that reacted in the laboratory were left out, though some are allowed here, such as Ti on MgO. The angle was not scored, and the height and the barrier are unchecked. Three pairs that were found later, on Y₂O₃ and BaTiO₃, were missed by 0.4 to 0.6 J/m², and leave those figures nearly as they are. Only 16 of the listed crystals were compared, so the rest are unchecked, as are films of Sb, Bi and compounds.", "properties": {"work of adhesion": {"bar": "missed, with an error in a change of 0.73 J/m² where at most 0.45 was allowed, and 73% of signs right where 80% were needed", "least_change_taken_as_resolved": "0.8 J/m²"}}, "failed": {"a work of adhesion's change between two substrates": "an error in a change of 0.68 J/m², against a bar of 0.45 and 0.60 for predicting no change"}}, "work_of_adhesion_J_per_m2": 0.2, "work_to_part_J_per_m2": 0.2, "work_to_part_before_sides_relax_J_per_m2": 0.29, "work_to_part_by_PET_MAD_J_per_m2": 0.11, "given_back_as_sides_relax_J_per_m2": {"film": 0.07, "ceramic": 0.03}, "contact_angle_degrees": 123, "metal_surface_energy_J_per_m2": 0.43, "ceramic_surface_energy_mean_of_both_faces_J_per_m2": 0.21, "first_layer_above_highest_ceramic_atom_angstrom": 3.43, "first_layer_to_nearest_ceramic_atom": {"Sr–K": {"least_angstrom": 4.17, "mean_angstrom": 4.26, "film_atoms": 6, "film_atoms_near_the_least": 5, "near_means_within_angstrom": 0.35}, "Sr–Cl": {"least_angstrom": 3.1, "mean_angstrom": 3.97, "film_atoms": 6, "film_atoms_near_the_least": 3, "near_means_within_angstrom": 0.35}}, "in_the_top_angstrom_of_a_cell_of_the_bare_face": "1 Cl and 1 K", "area_angstrom2": 97.2, "film_principal_strains": [0.0279, -0.0109], "angle_as_laid_between_film_shortest_in_plane_bond_and_face_shortest_repeat_degrees": 0.0, "k_mesh": [6, 1, 1], "electron_barrier_with_HSE06_edges_eV": 1.05, "ceramic_HSE06_gap_on_its_mesh_eV": 6.6, "barrier_range_over_the_middle_atoms_eV": 0.34, "barrier_definition": "The bulk's HSE06 conduction edge, lined up on the electrostatic potential at the slab's middle atoms, less the slab's r²SCAN+rVV10 Fermi level. The range is the span of those atoms' line-ups. That span is between single sites of a thin, relaxed slab, and isn't the mean's error. In 173 test designs the innermost atoms alone moved the mean by at most about 0.25 eV.", "bulk_HSE06_and_r2SCAN_edges_seconds_on_16_CPUs": 6, "structure_relaxed_by_PET_MAD": {"cell_angstrom": [[4.409, 0.0, 0.0], [0.0, 22.045, 0.0], [0.0, 0.0, 31.419]], "elements": ["K", "K", "K", "K", "K", "Cl", "Cl", "Cl", "Cl", "Cl", "K", "K", "K", "K", "K", "Cl", "Cl", "Cl", "Cl", "Cl", "K", "K", "K", "K", "K", "Cl", "Cl", "Cl", "Cl", "Cl", "Sr", "Sr", "Sr", "Sr", "Sr", "Sr", "Sr", "Sr", "Sr", "Sr", "Sr", "Sr", "Sr", "Sr", "Sr", "Sr", "Sr", "Sr", "Sr", "Sr", "Sr", "Sr", "Sr", "Sr"], "positions_angstrom": [[2.206, 2.204, 5.518], [2.206, 6.613, 5.518], [2.206, 11.022, 5.518], [2.206, 15.431, 5.518], [2.206, 19.84, 5.518], [0.0, 0.0, 5.5], [0.0, 4.409, 5.5], [0.0, 8.818, 5.5], [0.0, 13.227, 5.5], [0.0, 17.636, 5.5], [0.0, 0.0, 8.635], [0.0, 4.409, 8.635], [0.0, 8.818, 8.635], [0.0, 13.227, 8.635], [0.0, 17.636, 8.635], [2.204, 2.204, 8.635], [2.204, 6.613, 8.635], [2.204, 11.022, 8.635], [2.204, 15.431, 8.635], [2.204, 19.84, 8.635], [2.195, 2.241, 11.688], [2.195, 6.642, 11.701], [2.195, 10.902, 11.687], [2.196, 15.459, 11.83], [2.19, 20.013, 11.666], [-0.012, 0.1, 11.746], [-0.013, 4.446, 12.079], [-0.01, 8.775, 11.734], [-0.013, 13.133, 12.11], [-0.015, 17.801, 12.109], [6.579, 22.655, 15.54], [8.787, 40.991, 15.079], [6.583, 30.453, 15.577], [8.793, 26.493, 15.112], [6.586, 37.694, 16.029], [8.793, 34.249, 15.113], [4.382, 23.864, 18.885], [6.575, 42.116, 18.741], [4.368, 31.238, 18.976], [6.572, 27.56, 18.755], [4.373, 38.554, 19.16], [6.579, 34.832, 18.852], [6.57, 24.908, 22.417], [4.365, 21.234, 22.417], [6.57, 32.256, 22.417], [4.365, 28.582, 22.417], [6.57, 39.604, 22.417], [4.365, 35.93, 22.417], [6.569, 22.459, 25.919], [8.774, 40.829, 25.919], [6.569, 29.807, 25.919], [8.774, 26.133, 25.919], [6.569, 37.155, 25.919], [8.774, 33.481, 25.919]]}, "structure_relaxed_by_DFT": {"cell_angstrom": [[4.409, 0.0, 0.0], [0.0, 22.045, 0.0], [0.0, 0.0, 31.419]], "elements": ["K", "K", "K", "K", "K", "Cl", "Cl", "Cl", "Cl", "Cl", "K", "K", "K", "K", "K", "Cl", "Cl", "Cl", "Cl", "Cl", "K", "K", "K", "K", "K", "Cl", "Cl", "Cl", "Cl", "Cl", "Sr", "Sr", "Sr", "Sr", "Sr", "Sr", "Sr", "Sr", "Sr", "Sr", "Sr", "Sr", "Sr", "Sr", "Sr", "Sr", "Sr", "Sr", "Sr", "Sr", "Sr", "Sr", "Sr", "Sr"], "positions_angstrom": [[2.206, 2.204, 5.518], [2.206, 6.613, 5.518], [2.206, 11.022, 5.518], [2.206, 15.431, 5.518], [2.206, 19.84, 5.518], [0.0, 0.0, 5.5], [0.0, 4.409, 5.5], [0.0, 8.818, 5.5], [0.0, 13.227, 5.5], [0.0, 17.636, 5.5], [0.0, 0.0, 8.635], [0.0, 4.409, 8.635], [0.0, 8.818, 8.635], [0.0, 13.227, 8.635], [0.0, 17.636, 8.635], [2.204, 2.204, 8.635], [2.204, 6.613, 8.635], [2.204, 11.022, 8.635], [2.204, 15.431, 8.635], [2.204, 19.84, 8.635], [2.195, 2.239, 11.722], [2.196, 6.654, 11.745], [2.195, 10.896, 11.687], [2.197, 15.464, 11.898], [2.194, 20.015, 11.675], [-0.008, 0.103, 11.643], [-0.01, 4.445, 11.978], [-0.007, 8.783, 11.626], [-0.01, 13.109, 11.978], [-0.01, 17.814, 11.96], [6.583, 22.657, 15.572], [8.791, 40.96, 15.048], [6.575, 30.494, 15.658], [8.791, 26.523, 15.076], [6.58, 37.67, 16.097], [8.79, 34.285, 15.006], [4.374, 23.827, 18.898], [6.577, 42.054, 18.69], [4.375, 31.16, 19.051], [6.578, 27.511, 18.737], [4.37, 38.517, 19.22], [6.578, 34.734, 18.811], [6.572, 24.921, 22.411], [4.368, 21.247, 22.411], [6.572, 32.269, 22.411], [4.368, 28.595, 22.411], [6.572, 39.617, 22.411], [4.368, 35.943, 22.411], [6.572, 22.471, 25.913], [8.777, 40.842, 25.913], [6.572, 29.82, 25.913], [8.777, 26.145, 25.913], [6.572, 37.168, 25.913], [8.777, 33.494, 25.913]]}, "notes_on_the_results": {"warnings": ["The ceramic's top, from which the height is taken, is at its highest Cl, and 0.20 Å above the bare face's. Of the atoms in its outer 1 Å, 3 of 5 Cl have risen by 0.19 to 0.20 Å, 1 of 5 K has risen by 0.15 Å and 2 of 5 Cl have sunk by 0.13 to 0.15 Å. The rest have kept their heights within 0.1 Å."]}, "run_times": ["search of a film's placings with PET-MAD (54 atoms): 71 s on 16 vCPUs (AMD EPYC).", "r²SCAN+rVV10 relaxation of a slab, 5 runs (24 to 54 atoms): 17 to 136 s each on 16 vCPUs (AMD EPYC, Intel Xeon).", "r²SCAN+rVV10 levels of a slab (54 atoms): 31 s on 16 vCPUs (Intel Xeon)."]}